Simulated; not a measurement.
{"formula": "Pd3(AsO4)2", "space_group": "P-1", "property": "spin–orbit splittings at the band edges", "method": {"name": "r²SCAN with spin–orbit coupling", "program": "dft", "known_error": "In our tests on 11 semiconductors with no atom heavier than tellurium, r²SCAN's split-off energies were typically 5% under the measured ones (in Carrier and Wei, arXiv:cond-mat/0403409), while its gaps are usually too narrow, and its spin splittings have had only one test against measurement (Sakano et al., arXiv:1205.3005)."}, "notes": ["The bands, and so the gap, were made self-consistent with spin–orbit coupling, with no atom moved.", "The crystal has an inversion, which with time reversal keeps every level twofold, so no band's spins are split.", "Coordinates of k are in the reciprocal axes of the conventional cell."], "caution": "The crystal's structure or ground state is in some doubt; see the notes after the results.", "structure": {"cell": {"a": 5.269, "b": 6.293, "c": 6.382, "alpha": 75.84, "beta": 88.47, "gamma": 64.9}, "sites": [["Pd", "1a", 0, 0, 0], ["Pd", "2i", 0.253, 0.182, 0.3327], ["As", "2i", 0.3353, 0.3143, 0.7938], ["O", "2i", 0.1392, 0.5908, 0.6369], ["O", "2i", 0.1648, 0.2322, 0.0152], ["O", "2i", 0.3542, 0.7026, 0.1326], ["O", "2i", 0.3597, 0.0973, 0.6572]], "relaxed_in": "r²SCAN", "starting_structure": "a calculated one from the Open Quantum Materials Database"}, "values": {"r²SCAN_gap_without_the_coupling_eV": 0.99, "r²SCAN_gap_with_the_coupling_eV": 0.97, "valence_top_at": "zone-boundary point k = (0.5, 0.5, 0)", "conduction_bottom_at": "near k = (0.29, 0.15, 0.02)", "valence_spin_splitting_meV": 0, "valence_spin_splitting_coefficient_α_eV_Å": 0, "conduction_spin_splitting_meV": 0, "conduction_spin_splitting_coefficient_α_eV_Å": 0}, "ground_state": {"method": "r²SCAN", "program": "dft", "energy_above_hull_meV_per_atom": 72, "magnetic_order": "none"}, "notes_on_the_results": {"notes": ["Without the coupling, neither edge is a threefold level that lies clear of the other bands, so no split-off energy is given.", "The remaining notes are on the crystal's structure and ground state.", "In our tests on compounds of Rh, Ir, Pd, Pt or Au with oxygen or a halogen, so narrow a gap in r²SCAN was typically 45 to 65% narrower than HSE06's, which may itself be too wide."]}, "run_times": {"this_property": ["r²SCAN+SOC single point with band energies (13 atoms, 100 k-points, with a search for the band edges over many further k-points): 18 s on 16 vCPUs (AMD EPYC)."]}}